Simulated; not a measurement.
{"formula": "La3Co7Pd2", "space_group": "R-3m", "property": "relaxed structure and formation energy", "method": {"name": "r²SCAN", "program": "dft", "known_error": "On magnetic metals in our tests, it missed measured formation enthalpies by 0.08 eV per atom and volumes by 2% on average. Its competing phases and elements may have used any of our builds. Put on one zero, their energies agreed within 0.13 meV per atom in nine of ten, but about one magnetic run in fifty ended in another state."}, "notes": ["A learned potential took the relaxation's first steps, and DFT finished it. No distortion of lower symmetry was looked for, except any that an order of spins or orbitals brings, so the crystal may be unstable against one.", "The hull is built from a list of measured and predicted phases of these elements, in the same method. Most of those were relaxed by a learned potential and then loosely by DFT, which in a few left the potential's cell as it was.", "In our tests the cohesive energies of 22 transition metals missed by 0.4 eV per atom on average, and a compound carries its elements' errors in proportion.", "The states at the Fermi level are averaged over about 0.1 eV.", "A label such as La1 counts that element's sites, in the structure's order.", "Our list of phases has no other structure of this formula, so none was compared.", "r²SCAN puts the magnetic metals Cr, Fe and Co too low in energy beside many of their compounds, so one that has been made can seem unstable, most of all where that element is among its competing phases. In our tests, the formation energies of CoSb, Co₂P, Zr₂Co, HfCo₂, FeGe, FeSi and Cr₃Si lay about 0.1 to 0.2 eV per atom above measured ones, but those of Pt's alloys with Cr or Fe (CrPt₃, FePt, FePt₃ and Fe₃Pt) lay about as far below.", "r²SCAN can give a metal moments that are too large, or that the real one lacks, and can choose the wrong order."], "caution": "Some of these results are doubtful; see the notes after them.", "structure": {"cell": {"a": 5.062, "c": 27.008}, "sites": [["La", "3a", 0, 0, 0], ["La", "6c", 0, 0, 0.1385], ["Co", "3b", 0, 0, 0.5], ["Co", "18h", 0.1684, 0.8316, 0.2512], ["Pd", "6c", 0, 0, 0.3323]], "relaxed_in": "r²SCAN", "before_relaxation": {"source": "a guess, made by putting other elements into a known structure and scaling its cell", "space_group": "R-3m", "cell": {"a": 5.097, "c": 25.548}, "sites": [["La", "3a", 0, 0, 0], ["La", "6c", 0, 0, 0.1391], ["Co", "3b", 0, 0, 0.5], ["Co", "18h", 0.1659, 0.8341, 0.2498], ["Pd", "6c", 0, 0, 0.333]]}}, "values": {"formation_energy_eV_per_atom": -0.098, "energy_above_hull_meV_per_atom": 196, "cohesive_energy_eV_per_atom": 4.52, "band_gap_eV": 0.0, "states_at_fermi_level_per_eV_per_atom": 0.32, "unenhanced_sommerfeld_coefficient_mJ_per_K2_per_mol_of_atoms": 0.74, "density_g_per_cm3": 8.66, "volume_Å3_per_atom": 16.65, "magnetic_order": "ferrimagnetic", "kind_of_order_is_decided_in_this_method": false, "net_moment_μB_per_formula_unit": 1.84, "dimensions_of_bonding": 3, "is_polar": false, "nearest_neighbours_Å": {"Co–Co": 2.5, "Co–Pd": 2.64, "La–Pd": 2.92, "La–Co": 2.95}, "neighbours": {"La1": "6 Pd at 2.92 Å, 12 Co at 3.37 Å and 2 La at 3.74 Å", "La2": "12 Co (6 at 2.95, 3 at 3.02 and 3 at 3.38 Å) and 4 La (3 at 3.30 and 1 at 3.74 Å)", "Co1": "6 Co at 2.70 Å and 6 La at 3.02 Å [icosahedron]", "Co2": "5 Co (2 at 2.50, 2 at 2.56 and 1 at 2.70 Å), 2 Pd at 2.64 and 2.67 Å and 5 La (2 at 2.95, 2 at 3.37 and 1 at 3.38 Å) [icosahedron]", "Pd": "6 Co (3 at 2.64 and 3 at 2.67 Å), 3 La at 2.92 Å and 3 Pd at 2.92 Å"}, "lowest_mixture_of_other_formulas": [{"formula": "LaCo13", "space_group": "Fm-3c", "share_of_atoms": 0.467, "formation_energy_eV_per_atom": -0.012, "structure_is_from": "the Materials Project"}, {"formula": "LaPd", "space_group": "Cmcm", "share_of_atoms": 0.333, "formation_energy_eV_per_atom": -0.844, "structure_is_from": "the Materials Project"}, {"formula": "LaCo3", "space_group": "R-3m", "share_of_atoms": 0.2, "formation_energy_eV_per_atom": -0.036, "structure_is_from": "Alexandria"}], "energy_above_that_mixture_meV_per_atom": 196}, "notes_on_the_results": {"notes": ["The formation energy is relative to double hcp La, ferromagnetic fcc Co (lower in r²SCAN than its usual form) and fcc Pd (ferromagnetic in r²SCAN, unlike the real metal; the moments lower that metal by about 10 meV per Pd atom).", "The magnetic order is undecided, since most of the net moment is that of Co spins, alone or in chains or layers, on which the other spins' couplings largely cancel, and no order was obtained that differs only in that these alternate.", "In its magnetic order, a distortion shifts atoms by up to 0.01 Å, which is averaged out in the structure that is given."]}, "run_times": {"relaxation_and_ground_state": ["The learned potential PET-OMat, first guess at the structure, which DFT may not use (12 atoms): 12 s on 4 vCPUs (AMD EPYC).", "r²SCAN single point, 2 runs (12 atoms, spin-polarised): 28 s (49 k-points) and 62 s (196 k-points, light settings) on 4 vCPUs (Intel Xeon).", "r²SCAN relaxation, 4 runs (12 atoms, spin-polarised): from 19 s (242 k-points, 6 steps) to 69 s (242 k-points, 11 steps) on 16 vCPUs (AMD EPYC), summing to 2.6 min.", "r²SCAN single point, 6 runs (12 atoms, light settings): from 11 s (196 k-points) to 39 s (196 k-points, spin-polarised) on 4 vCPUs, summing to 2.8 min.", "r²SCAN single point, 17 runs (spin-polarised): from 17 s to 5.5 min (both of those: 12 atoms, 196 k-points, light settings) on 16 vCPUs, summing to 14 min.", "r²SCAN single point with band energies (12 atoms, 500 k-points, bands at 150 k-points, spin-polarised): 46 s on 16 vCPUs (AMD EPYC).", "Together these used 4.9 vCPU-hours."]}}